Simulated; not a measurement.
{"formula": "Ca5Ge3", "space_group": "I4/mcm", "property": "electric field gradients and quadrupole couplings", "method": {"name": "r²SCAN", "program": "dft", "known_error": "In our tests on 74 crystals, 83 quadrupole couplings of various elements lay typically 10% from the measured ones, and within 25% four times in five, though small ones can be far off."}, "notes": ["The gradients are for atoms at rest. Vzz is the tensor's principal value of largest size. A coupling is the size of eQVzz/h, for the isotope's tabulated quadrupole moment Q (Stone, IAEA, INDC(NDS)-0833, 2021). A site's number counts its element's sites in the structure's order."], "caution": "Some of these results are doubtful; see the notes after them.", "values": {"sites": {"Ca1": {"Vzz_1e21_V_per_m2": 4.58, "asymmetry": 0.0, "Vzz_axis": "along c", "isotope": "43Ca", "quadrupole_coupling_size_MHz": 4.51, "highest_NQR_line_MHz": 0.967}, "Ca2": {"Vzz_1e21_V_per_m2": 1.75, "asymmetry": 0.22, "Vzz_axis": "towards a neighbouring Ge", "isotope": "43Ca", "quadrupole_coupling_size_MHz": 1.73, "highest_NQR_line_MHz": 0.368}, "Ge1": {"Vzz_1e21_V_per_m2": -1.73, "asymmetry": 0.0, "isotope": "73Ge", "quadrupole_coupling_size_MHz": 8.22, "highest_NQR_line_MHz": 1.37}, "Ge2": {"Vzz_1e21_V_per_m2": 11.5, "asymmetry": 0.35, "isotope": "73Ge", "quadrupole_coupling_size_MHz": 54.3, "highest_NQR_line_MHz": 8.95}}}, "structure": {"cell": {"a": 7.692, "c": 14.806}, "sites": [["Ca", "4c", 0, 0, 0], ["Ca", "16l", 0.1794, 0.6794, 0.139], ["Ge", "4a", 0, 0, 0.25], ["Ge", "8h", 0.3826, 0.8826, 0]], "relaxed_in": "r²SCAN", "starting_structure": "a measured one from the Crystallography Open Database"}, "ground_state": {"method": "r²SCAN", "program": "dft", "energy_above_hull_meV_per_atom": 1, "magnetic_order": "none"}, "notes_on_the_results": {"notes": ["At Ge1 and Ge2, a coarser mesh of k-points may change the gradient by up to a quarter, or by 0.04 × 10²¹ V/m² where it is small."]}, "run_times": {"this_property": ["r²SCAN single point with electric field gradients (16 atoms, 432 k-points): 15 s on 16 vCPUs (AMD EPYC).", "r²SCAN single point with electric field gradients (16 atoms, 200 k-points): 16 s on 4 vCPUs (AMD EPYC).", "Together these used 5.1 vCPU-minutes."]}}